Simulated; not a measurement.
{"material": "monolayer HfS₂ on WSi₂(110)", "family": "contacts to monolayer semiconductors", "design": {"channel": "HfS2", "contact": "WSi2", "face": null}, "system": "monolayer HfS₂ on WSi₂(110)", "channel": "HfS₂", "contact": "WSi₂", "contact_structure": "C11b", "contact_face": "(110)", "method": "One unstrained sheet on a slab of the contact, relaxed in r²SCAN+rVV10 by our DFT code, with 0.1 eV of Gaussian smearing, from a structure that the learned potential PET-MAD had chosen and relaxed. The free sheet's HSE06 band edges, with spin–orbit shifts from r²SCAN in VASP, are placed by the electrostatic potential at the sheet's innermost atoms. The values are the cells' weighted mean.", "check_against_measurements": {"summary": "Against published spectra of 18 monolayers on clean conductors (such as those of Bruix et al.), hole barriers were 0.20 eV off (root mean square, and 0.64 at worst), and the change from one channel to another 0.13 eV off, while three monolayer transistors' electron barriers (Xing et al. and Liu et al.) were 0.16 to 0.63 eV under the calculated ones. The change from one contact to another is much less sure: in those spectra it was 0.23 eV off, no better than predicting no change (0.20), and in devices, mostly of thicker flakes that were calculated as one sheet, it was 0.34 eV off against 0.42, a gain that rests on one laboratory's series, with only 5 of 14 large calculated changes measured at half their size or more. One more measured contact gave no result, as its relaxation didn't settle. A later comparison, with one spectrum each of MoSSe, WSSe, PtTe₂, phosphorene, arsenene and PbI₂ (such as that of Sakano et al.), was worse: their hole barriers were 0.38 eV off (0.73 for phosphorene), and a change of channel 0.41 eV, against 0.73 for predicting none. Beyond those, only the dichalcogenides of Mo and W, PtSe₂, InSe and GaSe were compared. The other properties, the metallic compounds and most of the other contacts weren't.", "properties": {"electron barrier": {"bar": "missed, with an error of 0.23 eV in a change of contact in spectra, against 0.20 for predicting no change, though it met the bar in devices and, over all the spectra, for a change of channel", "least_change_taken_as_resolved": "0.45 eV"}, "hole barrier": {"bar": "missed, with an error of 0.23 eV in a change of contact in spectra, against 0.20 for predicting no change, though it met the bar in devices and, over all the spectra, for a change of channel", "least_change_taken_as_resolved": "0.45 eV"}}, "failed": {"a barrier's change between two contacts, against spectra": "an error in a change of 0.23 eV, against a bar of 0.40 and 0.20 for predicting no change, though it beat that against devices"}}, "limits": "This is an ideal, clean and static contact to an undoped sheet, unlike a metal that is evaporated straight onto one. The free sheet's edges are moved rigidly, which leaves out the contact's screening of the gap and the mixing of their states. Barriers read from transistors can be far lower. Only pure Fe, Co and Ni have spin, and no charge density wave is looked for, though a contact's free top layer can relax into one. The sheet can shift one thin slab's work function by up to about 0.3 eV.", "caution": "Some of these results are doubtful; see the notes after them.", "definitions": "The electron barrier is the sheet's conduction edge less the Fermi level, and the hole barrier the Fermi level less its valence edge. The spacing is between the two facing planes of atoms. The work of separation parts the two without letting either relax.", "free_sheet": {"structure": "1T", "lattice_A": [3.633, 3.633], "ionisation_energy_eV": 6.946, "electron_affinity_eV": 4.893}, "values": {"electron_barrier_eV": 0.3, "hole_barrier_eV": 1.753, "work_function_of_slab_underside_eV": 4.328, "vacuum_level_change_on_adding_sheet_eV": 0.723, "rigid_work_of_separation_J_per_m2": 0.839, "spacing_between_outer_planes_A": 2.716}, "cells": [{"contact_thickness": "4 planes", "contact_strains": [-0.0299, -0.0368], "area_A2": 148.61, "weight": 0.5, "values": {"electron_barrier_eV": 0.3, "hole_barrier_eV": 1.753, "work_function_of_slab_underside_eV": 4.341, "vacuum_level_change_on_adding_sheet_eV": 0.715, "rigid_work_of_separation_J_per_m2": 0.823, "spacing_between_outer_planes_A": 2.731}, "largest_force_eV_per_A": 0.027, "structure_from_learned_potential": {"cell_A": [[-3.633, 12.586, 0.0], [-9.083, -9.439, 0.0], [0.0, 0.0, 26.673]], "symbols": ["Hf", "S", "S", "Hf", "S", "S", "Hf", "S", "S", "Hf", "S", "S", "Hf", "S", "S", "Hf", "S", "S", "Hf", "S", "S", "Hf", "S", "S", "Hf", "S", "S", "Hf", "S", "S", "Hf", "S", "S", "Hf", "S", "S", "Hf", "S", "S", "W", "W", "W", "W", "W", "W", "W", "W", "W", "Si", "Si", "Si", "Si", "Si", "Si", "Si", "Si", "Si", "Si", "Si", "Si", "Si", "Si", "Si", "Si", "Si", "Si", "W", "W", "W", "W", "W", "W", "W", "W", "W", "Si", "Si", "Si", "Si", "Si", "Si", "Si", "Si", "Si", "Si", "Si", "Si", "Si", "Si", "Si", "Si", "Si", "Si", "W", "W", "W", "W", "W", "W", "W", "W", "W", "Si", "Si", "Si", "Si", "Si", "Si", "Si", "Si", "Si", "Si", "Si", "Si", "Si", "Si", "Si", "Si", "Si", "Si", "W", "W", "W", "W", "W", "W", "W", "W", "W", "Si", "Si", "Si", "Si", "Si", "Si", "Si", "Si", "Si", "Si", "Si", "Si", "Si", "Si", "Si", "Si", "Si", "Si"], "positions_A": [[-20.047, -3.175, 18.025], [-20.044, -0.992, 19.3], [-18.205, -2.303, 16.494], [-21.867, 0.064, 17.88], [-21.697, 2.135, 19.297], [-19.953, 1.056, 16.405], [-23.582, 3.241, 18.031], [-23.535, 5.2, 19.634], [-21.662, 4.429, 16.486], [-18.159, -0.098, 17.903], [-18.156, 2.018, 19.301], [-16.199, 0.832, 16.484], [-19.871, 3.202, 17.892], [-19.934, 5.127, 19.523], [-17.93, 4.264, 16.488], [-21.758, 6.348, 18.239], [-21.886, 8.472, 19.594], [-19.925, 7.384, 16.787], [-16.261, 3.098, 18.025], [-16.345, 5.121, 19.59], [-14.403, 4.215, 16.756], [-18.114, 6.309, 18.229], [-18.147, 8.399, 19.673], [-16.378, 7.366, 16.782], [-19.981, 9.417, 18.23], [-20.084, 11.582, 19.526], [-18.144, 10.44, 16.781], [-12.696, 3.149, 18.325], [-12.687, 5.323, 19.631], [-10.914, 4.093, 16.761], [-14.566, 6.288, 18.237], [-14.419, 8.483, 19.514], [-12.952, 7.324, 16.488], [-16.355, 9.468, 18.228], [-16.215, 11.591, 19.587], [-14.671, 10.657, 16.482], [-18.119, 12.549, 18.231], [-18.22, 14.655, 19.628], [-16.398, 13.716, 16.755], [-2.413, 8.337, 13.927], [-5.455, 5.241, 13.846], [-1.158, 4.184, 13.916], [-8.52, 2.054, 13.925], [-4.287, 1.063, 13.923], [0.006, 0.001, 13.857], [-7.266, -2.096, 13.91], [-3.037, -3.089, 13.92], [-6.011, -6.252, 13.929], [-4.245, 10.146, 14.026], [-7.226, 7.039, 13.952], [-3.051, 5.904, 13.946], [-10.294, 3.872, 14.017], [-6.105, 2.826, 13.964], [-1.844, 1.761, 14.017], [-9.114, -0.378, 13.922], [-4.865, -1.354, 13.938], [-7.843, -4.534, 13.918], [-2.398, -0.658, 13.951], [-5.417, -3.812, 13.917], [-4.839, 7.686, 14.034], [-8.429, -7.016, 13.958], [-7.87, 4.521, 14.021], [-3.603, 3.488, 14.026], [-10.935, 1.36, 13.952], [-6.686, 0.344, 13.915], [-9.668, -2.837, 13.936], [-9.991, 0.524, 11.646], [-3.936, 6.817, 11.646], [-8.78, -3.671, 11.646], [-6.964, 3.671, 11.646], [-2.725, 2.622, 11.646], [-7.569, -7.866, 11.646], [-5.753, -0.524, 11.646], [-1.514, -1.573, 11.646], [-8.175, 7.866, 11.646], [-11.816, 2.28, 11.68], [-5.76, 8.573, 11.68], [-10.605, -1.915, 11.68], [-8.788, 5.426, 11.68], [-4.549, 4.378, 11.68], [-9.394, -6.111, 11.68], [-7.577, 1.231, 11.68], [-3.338, 0.182, 11.68], [-6.366, -2.964, 11.68], [-0.9, 0.866, 11.68], [-3.928, -2.28, 11.68], [-3.323, 9.257, 11.68], [-6.956, -5.426, 11.68], [-6.35, 6.111, 11.68], [-2.112, 5.062, 11.68], [-9.378, 2.964, 11.68], [-5.139, 1.915, 11.68], [-8.167, -1.231, 11.68], [-8.478, 2.098, 9.424], [-2.422, 8.391, 9.424], [-7.266, -2.098, 9.424], [-5.45, 5.244, 9.424], [-1.211, 4.195, 9.424], [-6.055, -6.293, 9.424], [-4.239, 1.049, 9.424], [0.0, 0.0, 9.424], [-3.028, -3.146, 9.424], [-10.302, 3.853, 9.354], [-4.247, 10.146, 9.354], [-9.091, -0.342, 9.354], [-7.274, 7.0, 9.354], [-3.036, 5.951, 9.354], [-7.88, -4.537, 9.354], [-6.063, 2.804, 9.354], [-1.824, 1.756, 9.354], [-4.852, -1.391, 9.354], [-8.47, -7.0, 9.354], [-2.414, -0.707, 9.354], [-10.892, 1.391, 9.354], [-5.442, -3.853, 9.354], [-4.836, 7.684, 9.354], [-9.681, -2.804, 9.354], [-7.864, 4.537, 9.354], [-3.625, 3.489, 9.354], [-6.653, 0.342, 9.354], [-6.964, 3.671, 7.187], [-9.991, 0.524, 7.187], [-5.753, -0.524, 7.187], [-3.936, 6.817, 7.187], [-8.78, -3.671, 7.187], [-4.542, -4.72, 7.187], [-2.725, 2.622, 7.187], [-7.569, -7.866, 7.187], [-1.514, -1.573, 7.187], [-8.788, 5.426, 7.0], [-11.816, 2.28, 7.0], [-7.577, 1.231, 7.0], [-5.76, 8.573, 7.0], [-10.605, -1.915, 7.0], [-6.366, -2.964, 7.0], [-4.549, 4.378, 7.0], [-9.394, -6.111, 7.0], [-3.338, 0.182, 7.0], [-6.956, -5.426, 7.0], [-0.9, 0.866, 7.0], [-9.378, 2.964, 7.0], [-3.928, -2.28, 7.0], [-3.323, 9.257, 7.0], [-8.167, -1.231, 7.0], [-6.35, 6.111, 7.0], [-2.112, 5.062, 7.0], [-5.139, 1.915, 7.0]]}, "structure_after_dft": {"cell_A": [[-3.633, 12.586, 0.0], [-9.083, -9.439, 0.0], [0.0, 0.0, 26.673]], "symbols": ["Hf", "S", "S", "Hf", "S", "S", "Hf", "S", "S", "Hf", "S", "S", "Hf", "S", "S", "Hf", "S", "S", "Hf", "S", "S", "Hf", "S", "S", "Hf", "S", "S", "Hf", "S", "S", "Hf", "S", "S", "Hf", "S", "S", "Hf", "S", "S", "W", "W", "W", "W", "W", "W", "W", "W", "W", "Si", "Si", "Si", "Si", "Si", "Si", "Si", "Si", "Si", "Si", "Si", "Si", "Si", "Si", "Si", "Si", "Si", "Si", "W", "W", "W", "W", "W", "W", "W", "W", "W", "Si", "Si", "Si", "Si", "Si", "Si", "Si", "Si", "Si", "Si", "Si", "Si", "Si", "Si", "Si", "Si", "Si", "Si", "W", "W", "W", "W", "W", "W", "W", "W", "W", "Si", "Si", "Si", "Si", "Si", "Si", "Si", "Si", "Si", "Si", "Si", "Si", "Si", "Si", "Si", "Si", "Si", "Si", "W", "W", "W", "W", "W", "W", "W", "W", "W", "Si", "Si", "Si", "Si", "Si", "Si", "Si", "Si", "Si", "Si", "Si", "Si", "Si", "Si", "Si", "Si", "Si", "Si"], "positions_A": [[-20.05, -3.146, 18.09], [-20.034, -0.976, 19.37], [-18.216, -2.275, 16.562], [-21.854, 0.042, 17.934], [-21.711, 2.118, 19.358], [-19.975, 1.057, 16.449], [-23.557, 3.224, 18.059], [-23.551, 5.187, 19.686], [-21.69, 4.418, 16.567], [-18.156, -0.072, 17.953], [-18.164, 2.038, 19.348], [-16.223, 0.879, 16.527], [-19.9, 3.194, 17.952], [-19.932, 5.136, 19.58], [-17.991, 4.28, 16.541], [-21.756, 6.366, 18.32], [-21.881, 8.488, 19.666], [-19.97, 7.395, 16.856], [-16.3, 3.085, 18.011], [-16.346, 5.129, 19.602], [-14.398, 4.206, 16.776], [-18.128, 6.308, 18.264], [-18.143, 8.406, 19.699], [-16.393, 7.349, 16.79], [-19.975, 9.429, 18.28], [-20.078, 11.592, 19.562], [-18.151, 10.461, 16.805], [-12.691, 3.148, 18.379], [-12.715, 5.319, 19.673], [-10.896, 4.102, 16.855], [-14.574, 6.278, 18.247], [-14.447, 8.464, 19.538], [-12.905, 7.297, 16.552], [-16.349, 9.469, 18.246], [-16.24, 11.582, 19.61], [-14.655, 10.627, 16.535], [-18.117, 12.556, 18.246], [-18.239, 14.666, 19.636], [-16.386, 13.72, 16.804], [-2.408, 8.345, 13.915], [-5.444, 5.248, 13.812], [-1.156, 4.19, 13.903], [-8.516, 2.055, 13.917], [-4.285, 1.064, 13.919], [-0.009, -0.002, 13.835], [-7.262, -2.096, 13.924], [-3.042, -3.099, 13.902], [-6.018, -6.257, 13.923], [-4.252, 10.148, 14.011], [-7.224, 7.035, 13.934], [-3.045, 5.909, 13.923], [-10.305, 3.874, 14.011], [-6.101, 2.835, 13.934], [-1.854, 1.764, 14.016], [-9.114, -0.37, 13.89], [-4.863, -1.353, 13.92], [-7.848, -4.538, 13.894], [-2.411, -0.672, 13.915], [-5.419, -3.824, 13.876], [-4.835, 7.675, 14.056], [-8.429, -7.02, 13.93], [-7.855, 4.515, 14.028], [-3.592, 3.492, 14.059], [-10.932, 1.358, 13.932], [-6.681, 0.344, 13.88], [-9.665, -2.833, 13.906], [-9.991, 0.524, 11.64], [-3.936, 6.817, 11.64], [-8.78, -3.671, 11.64], [-6.964, 3.671, 11.64], [-2.725, 2.622, 11.64], [-7.569, -7.866, 11.64], [-5.753, -0.524, 11.64], [-1.514, -1.573, 11.64], [-8.175, 7.866, 11.64], [-11.816, 2.28, 11.664], [-5.76, 8.573, 11.664], [-10.605, -1.915, 11.664], [-8.788, 5.426, 11.664], [-4.549, 4.378, 11.664], [-9.394, -6.111, 11.664], [-7.577, 1.231, 11.664], [-3.338, 0.182, 11.664], [-6.366, -2.964, 11.664], [-0.9, 0.866, 11.664], [-3.928, -2.28, 11.664], [-3.323, 9.257, 11.664], [-6.956, -5.426, 11.664], [-6.35, 6.111, 11.664], [-2.112, 5.062, 11.664], [-9.378, 2.964, 11.664], [-5.139, 1.915, 11.664], [-8.167, -1.231, 11.664], [-8.478, 2.098, 9.382], [-2.422, 8.391, 9.382], [-7.266, -2.098, 9.382], [-5.45, 5.244, 9.382], [-1.211, 4.195, 9.382], [-6.055, -6.293, 9.382], [-4.239, 1.049, 9.382], [0.0, 0.0, 9.382], [-3.028, -3.146, 9.382], [-10.302, 3.853, 9.339], [-4.247, 10.146, 9.339], [-9.091, -0.342, 9.339], [-7.274, 7.0, 9.339], [-3.036, 5.951, 9.339], [-7.88, -4.537, 9.339], [-6.063, 2.804, 9.339], [-1.824, 1.756, 9.339], [-4.852, -1.391, 9.339], [-8.47, -7.0, 9.339], [-2.414, -0.707, 9.339], [-10.892, 1.391, 9.339], [-5.442, -3.853, 9.339], [-4.836, 7.684, 9.339], [-9.681, -2.804, 9.339], [-7.864, 4.537, 9.339], [-3.625, 3.489, 9.339], [-6.653, 0.342, 9.339], [-6.964, 3.671, 7.166], [-9.991, 0.524, 7.166], [-5.753, -0.524, 7.166], [-3.936, 6.817, 7.166], [-8.78, -3.671, 7.166], [-4.542, -4.72, 7.166], [-2.725, 2.622, 7.166], [-7.569, -7.866, 7.166], [-1.514, -1.573, 7.166], [-8.788, 5.426, 7.02], [-11.816, 2.28, 7.02], [-7.577, 1.231, 7.02], [-5.76, 8.573, 7.02], [-10.605, -1.915, 7.02], [-6.366, -2.964, 7.02], [-4.549, 4.378, 7.02], [-9.394, -6.111, 7.02], [-3.338, 0.182, 7.02], [-6.956, -5.426, 7.02], [-0.9, 0.866, 7.02], [-9.378, 2.964, 7.02], [-3.928, -2.28, 7.02], [-3.323, 9.257, 7.02], [-8.167, -1.231, 7.02], [-6.35, 6.111, 7.02], [-2.112, 5.062, 7.02], [-5.139, 1.915, 7.02]]}}, {"contact_thickness": "5 planes", "contact_strains": [-0.0299, -0.0368], "area_A2": 148.61, "weight": 0.5, "values": {"electron_barrier_eV": 0.3, "hole_barrier_eV": 1.753, "work_function_of_slab_underside_eV": 4.315, "vacuum_level_change_on_adding_sheet_eV": 0.731, "rigid_work_of_separation_J_per_m2": 0.855, "spacing_between_outer_planes_A": 2.702}, "largest_force_eV_per_A": 0.029, "structure_from_learned_potential": {"cell_A": [[-3.633, 12.586, 0.0], [-9.083, -9.439, 0.0], [0.0, 0.0, 28.973]], "symbols": ["Hf", "S", "S", "Hf", "S", "S", "Hf", "S", "S", "Hf", "S", "S", "Hf", "S", "S", "Hf", "S", "S", "Hf", "S", "S", "Hf", "S", "S", "Hf", "S", "S", "Hf", "S", "S", "Hf", "S", "S", "Hf", "S", "S", "Hf", "S", "S", "W", "W", "W", "W", "W", "W", "W", "W", "W", "Si", "Si", "Si", "Si", "Si", "Si", "Si", "Si", "Si", "Si", "Si", "Si", "Si", "Si", "Si", "Si", "Si", "Si", "W", "W", "W", "W", "W", "W", "W", "W", "W", "Si", "Si", "Si", "Si", "Si", "Si", "Si", "Si", "Si", "Si", "Si", "Si", "Si", "Si", "Si", "Si", "Si", "Si", "W", "W", "W", "W", "W", "W", "W", "W", "W", "Si", "Si", "Si", "Si", "Si", "Si", "Si", "Si", "Si", "Si", "Si", "Si", "Si", "Si", "Si", "Si", "Si", "Si", "W", "W", "W", "W", "W", "W", "W", "W", "W", "Si", "Si", "Si", "Si", "Si", "Si", "Si", "Si", "Si", "Si", "Si", "Si", "Si", "Si", "Si", "Si", "Si", "Si", "W", "W", "W", "W", "W", "W", "W", "W", "W", "Si", "Si", "Si", "Si", "Si", "Si", "Si", "Si", "Si", "Si", "Si", "Si", "Si", "Si", "Si", "Si", "Si", "Si"], "positions_A": [[-11.388, 1.108, 20.194], [-11.448, 3.034, 21.824], [-9.447, 2.168, 18.792], [-13.272, 4.254, 20.544], [-13.398, 6.377, 21.9], [-11.442, 5.292, 19.089], [-15.193, 7.32, 20.337], [-15.191, 9.503, 21.61], [-13.353, 8.194, 18.804], [-9.629, 4.214, 20.527], [-9.661, 6.303, 21.973], [-7.888, 5.271, 19.083], [-11.497, 7.326, 20.534], [-11.6, 9.489, 21.834], [-9.66, 8.352, 19.086], [-13.309, 10.399, 20.21], [-13.308, 12.514, 21.609], [-11.348, 11.329, 18.793], [-7.868, 7.373, 20.529], [-7.731, 9.494, 21.894], [-6.185, 8.562, 18.788], [-9.636, 10.456, 20.541], [-9.733, 12.565, 21.935], [-7.913, 11.619, 19.063], [-11.41, 13.59, 20.334], [-11.494, 15.616, 21.893], [-9.553, 14.705, 19.061], [-4.296, 7.409, 20.186], [-4.127, 9.48, 21.604], [-2.387, 8.402, 18.703], [-6.014, 10.584, 20.342], [-5.967, 12.547, 21.939], [-4.1, 11.772, 18.792], [-7.844, 13.64, 20.627], [-7.835, 15.813, 21.937], [-6.06, 14.589, 19.067], [-9.712, 16.779, 20.541], [-9.567, 18.974, 21.818], [-8.092, 17.814, 18.797], [-2.422, 8.391, 16.196], [-5.398, 5.233, 16.199], [-1.168, 4.235, 16.212], [-8.524, 2.112, 16.206], [-4.233, 1.05, 16.141], [-0.041, -0.043, 16.211], [-7.275, -2.042, 16.204], [-3.017, -3.197, 16.21], [-6.06, -6.296, 16.131], [-4.271, 10.113, 16.223], [-7.292, 6.956, 16.248], [-3.0, 5.954, 16.221], [-10.344, 3.877, 16.263], [-6.083, 2.811, 16.32], [-1.82, 1.775, 16.322], [-9.104, -0.304, 16.237], [-4.852, -1.389, 16.33], [-7.833, -4.498, 16.254], [-2.456, -0.737, 16.254], [-5.442, -3.853, 16.337], [-4.823, 7.65, 16.235], [-8.474, -7.017, 16.324], [-7.841, 4.537, 16.328], [-3.585, 3.469, 16.257], [-10.922, 1.392, 16.216], [-6.635, 0.388, 16.253], [-9.654, -2.766, 16.219], [-9.991, 0.524, 13.928], [-3.936, 6.817, 13.928], [-8.78, -3.671, 13.928], [-6.964, 3.671, 13.928], [-2.725, 2.622, 13.928], [-7.569, -7.866, 13.928], [-5.753, -0.524, 13.928], [-1.514, -1.573, 13.928], [-8.175, 7.866, 13.928], [-11.816, 2.28, 13.98], [-5.76, 8.573, 13.98], [-10.605, -1.915, 13.98], [-8.788, 5.426, 13.98], [-4.549, 4.378, 13.98], [-9.394, -6.111, 13.98], [-7.577, 1.231, 13.98], [-3.338, 0.182, 13.98], [-6.366, -2.964, 13.98], [-0.9, 0.866, 13.98], [-3.928, -2.28, 13.98], [-3.323, 9.257, 13.98], [-6.956, -5.426, 13.98], [-6.35, 6.111, 13.98], [-2.112, 5.062, 13.98], [-9.378, 2.964, 13.98], [-5.139, 1.915, 13.98], [-8.167, -1.231, 13.98], [-8.478, 2.098, 11.684], [-2.422, 8.391, 11.684], [-7.266, -2.098, 11.684], [-5.45, 5.244, 11.684], [-1.211, 4.195, 11.684], [-6.055, -6.293, 11.684], [-4.239, 1.049, 11.684], [0.0, 0.0, 11.684], [-3.028, -3.146, 11.684], [-10.302, 3.853, 11.665], [-4.247, 10.146, 11.665], [-9.091, -0.342, 11.665], [-7.274, 7.0, 11.665], [-3.036, 5.951, 11.665], [-7.88, -4.537, 11.665], [-6.063, 2.804, 11.665], [-1.824, 1.756, 11.665], [-4.852, -1.391, 11.665], [-8.47, -7.0, 11.665], [-2.414, -0.707, 11.665], [-10.892, 1.391, 11.665], [-5.442, -3.853, 11.665], [-4.836, 7.684, 11.665], [-9.681, -2.804, 11.665], [-7.864, 4.537, 11.665], [-3.625, 3.489, 11.665], [-6.653, 0.342, 11.665], [-6.964, 3.671, 9.434], [-9.991, 0.524, 9.434], [-5.753, -0.524, 9.434], [-3.936, 6.817, 9.434], [-8.78, -3.671, 9.434], [-4.542, -4.72, 9.434], [-2.725, 2.622, 9.434], [-7.569, -7.866, 9.434], [-1.514, -1.573, 9.434], [-8.788, 5.426, 9.364], [-11.816, 2.28, 9.364], [-7.577, 1.231, 9.364], [-5.76, 8.573, 9.364], [-10.605, -1.915, 9.364], [-6.366, -2.964, 9.364], [-4.549, 4.378, 9.364], [-9.394, -6.111, 9.364], [-3.338, 0.182, 9.364], [-6.956, -5.426, 9.364], [-0.9, 0.866, 9.364], [-9.378, 2.964, 9.364], [-3.928, -2.28, 9.364], [-3.323, 9.257, 9.364], [-8.167, -1.231, 9.364], [-6.35, 6.111, 9.364], [-2.112, 5.062, 9.364], [-5.139, 1.915, 9.364], [-5.45, 5.244, 7.199], [-8.478, 2.098, 7.199], [-4.239, 1.049, 7.199], [-2.422, 8.391, 7.199], [-7.266, -2.098, 7.199], [-3.028, -3.146, 7.199], [-1.211, 4.195, 7.199], [-6.055, -6.293, 7.199], [0.0, 0.0, 7.199], [-7.274, 7.0, 7.0], [-10.302, 3.853, 7.0], [-6.063, 2.804, 7.0], [-4.247, 10.146, 7.0], [-9.091, -0.342, 7.0], [-4.852, -1.391, 7.0], [-3.036, 5.951, 7.0], [-7.88, -4.537, 7.0], [-1.824, 1.756, 7.0], [-5.442, -3.853, 7.0], [-8.47, -7.0, 7.0], [-7.864, 4.537, 7.0], [-2.414, -0.707, 7.0], [-10.892, 1.391, 7.0], [-6.653, 0.342, 7.0], [-4.836, 7.684, 7.0], [-9.681, -2.804, 7.0], [-3.625, 3.489, 7.0]]}, "structure_after_dft": {"cell_A": [[-3.633, 12.586, 0.0], [-9.083, -9.439, 0.0], [0.0, 0.0, 28.973]], "symbols": ["Hf", "S", "S", "Hf", "S", "S", "Hf", "S", "S", "Hf", "S", "S", "Hf", "S", "S", "Hf", "S", "S", "Hf", "S", "S", "Hf", "S", "S", "Hf", "S", "S", "Hf", "S", "S", "Hf", "S", "S", "Hf", "S", "S", "Hf", "S", "S", "W", "W", "W", "W", "W", "W", "W", "W", "W", "Si", "Si", "Si", "Si", "Si", "Si", "Si", "Si", "Si", "Si", "Si", "Si", "Si", "Si", "Si", "Si", "Si", "Si", "W", "W", "W", "W", "W", "W", "W", "W", "W", "Si", "Si", "Si", "Si", "Si", "Si", "Si", "Si", "Si", "Si", "Si", "Si", "Si", "Si", "Si", "Si", "Si", "Si", "W", "W", "W", "W", "W", "W", "W", "W", "W", "Si", "Si", "Si", "Si", "Si", "Si", "Si", "Si", "Si", "Si", "Si", "Si", "Si", "Si", "Si", "Si", "Si", "Si", "W", "W", "W", "W", "W", "W", "W", "W", "W", "Si", "Si", "Si", "Si", "Si", "Si", "Si", "Si", "Si", "Si", "Si", "Si", "Si", "Si", "Si", "Si", "Si", "Si", "W", "W", "W", "W", "W", "W", "W", "W", "W", "Si", "Si", "Si", "Si", "Si", "Si", "Si", "Si", "Si", "Si", "Si", "Si", "Si", "Si", "Si", "Si", "Si", "Si"], "positions_A": [[-11.421, 1.096, 20.235], [-11.451, 3.039, 21.863], [-9.505, 2.184, 18.82], [-13.273, 4.272, 20.604], [-13.402, 6.394, 21.95], [-11.488, 5.303, 19.137], [-15.206, 7.345, 20.368], [-15.187, 9.511, 21.651], [-13.368, 8.21, 18.841], [-9.648, 4.212, 20.552], [-9.662, 6.309, 21.985], [-7.915, 5.249, 19.074], [-11.497, 7.333, 20.567], [-11.596, 9.497, 21.847], [-9.664, 8.364, 19.09], [-13.31, 10.417, 20.237], [-13.313, 12.528, 21.628], [-11.37, 11.357, 18.807], [-7.869, 7.372, 20.534], [-7.752, 9.486, 21.896], [-6.179, 8.532, 18.815], [-9.634, 10.456, 20.536], [-9.755, 12.572, 21.916], [-7.91, 11.62, 19.084], [-11.451, 13.569, 20.288], [-11.5, 15.612, 21.885], [-9.55, 14.702, 19.056], [-4.291, 7.385, 20.215], [-4.148, 9.461, 21.638], [-2.41, 8.4, 18.738], [-5.992, 10.568, 20.336], [-5.987, 12.53, 21.963], [-4.119, 11.768, 18.843], [-7.842, 13.637, 20.656], [-7.865, 15.806, 21.952], [-6.042, 14.59, 19.132], [-9.731, 16.768, 20.535], [-9.598, 18.952, 21.823], [-8.068, 17.788, 18.83], [-2.419, 8.392, 16.219], [-5.393, 5.238, 16.206], [-1.172, 4.231, 16.227], [-8.526, 2.114, 16.223], [-4.247, 1.044, 16.14], [-0.038, -0.043, 16.221], [-7.282, -2.047, 16.207], [-3.015, -3.193, 16.218], [-6.05, -6.287, 16.119], [-4.271, 10.117, 16.2], [-7.284, 6.956, 16.229], [-3.001, 5.949, 16.205], [-10.34, 3.886, 16.241], [-6.092, 2.811, 16.341], [-1.827, 1.775, 16.336], [-9.101, -0.304, 16.227], [-4.857, -1.391, 16.33], [-7.827, -4.502, 16.238], [-2.455, -0.74, 16.238], [-5.444, -3.861, 16.383], [-4.822, 7.656, 16.214], [-8.46, -7.023, 16.349], [-7.83, 4.545, 16.382], [-3.585, 3.469, 16.234], [-10.921, 1.392, 16.19], [-6.651, 0.379, 16.221], [-9.66, -2.775, 16.186], [-9.991, 0.524, 13.941], [-3.936, 6.817, 13.941], [-8.78, -3.671, 13.941], [-6.964, 3.671, 13.941], [-2.725, 2.622, 13.941], [-7.569, -7.866, 13.941], [-5.753, -0.524, 13.941], [-1.514, -1.573, 13.941], [-8.175, 7.866, 13.941], [-11.816, 2.28, 13.971], [-5.76, 8.573, 13.971], [-10.605, -1.915, 13.971], [-8.788, 5.426, 13.971], [-4.549, 4.378, 13.971], [-9.394, -6.111, 13.971], [-7.577, 1.231, 13.971], [-3.338, 0.182, 13.971], [-6.366, -2.964, 13.971], [-0.9, 0.866, 13.971], [-3.928, -2.28, 13.971], [-3.323, 9.257, 13.971], [-6.956, -5.426, 13.971], [-6.35, 6.111, 13.971], [-2.112, 5.062, 13.971], [-9.378, 2.964, 13.971], [-5.139, 1.915, 13.971], [-8.167, -1.231, 13.971], [-8.478, 2.098, 11.668], [-2.422, 8.391, 11.668], [-7.266, -2.098, 11.668], [-5.45, 5.244, 11.668], [-1.211, 4.195, 11.668], [-6.055, -6.293, 11.668], [-4.239, 1.049, 11.668], [0.0, 0.0, 11.668], [-3.028, -3.146, 11.668], [-10.302, 3.853, 11.66], [-4.247, 10.146, 11.66], [-9.091, -0.342, 11.66], [-7.274, 7.0, 11.66], [-3.036, 5.951, 11.66], [-7.88, -4.537, 11.66], [-6.063, 2.804, 11.66], [-1.824, 1.756, 11.66], [-4.852, -1.391, 11.66], [-8.47, -7.0, 11.66], [-2.414, -0.707, 11.66], [-10.892, 1.391, 11.66], [-5.442, -3.853, 11.66], [-4.836, 7.684, 11.66], [-9.681, -2.804, 11.66], [-7.864, 4.537, 11.66], [-3.625, 3.489, 11.66], [-6.653, 0.342, 11.66], [-6.964, 3.671, 9.396], [-9.991, 0.524, 9.396], [-5.753, -0.524, 9.396], [-3.936, 6.817, 9.396], [-8.78, -3.671, 9.396], [-4.542, -4.72, 9.396], [-2.725, 2.622, 9.396], [-7.569, -7.866, 9.396], [-1.514, -1.573, 9.396], [-8.788, 5.426, 9.353], [-11.816, 2.28, 9.353], [-7.577, 1.231, 9.353], [-5.76, 8.573, 9.353], [-10.605, -1.915, 9.353], [-6.366, -2.964, 9.353], [-4.549, 4.378, 9.353], [-9.394, -6.111, 9.353], [-3.338, 0.182, 9.353], [-6.956, -5.426, 9.353], [-0.9, 0.866, 9.353], [-9.378, 2.964, 9.353], [-3.928, -2.28, 9.353], [-3.323, 9.257, 9.353], [-8.167, -1.231, 9.353], [-6.35, 6.111, 9.353], [-2.112, 5.062, 9.353], [-5.139, 1.915, 9.353], [-5.45, 5.244, 7.183], [-8.478, 2.098, 7.183], [-4.239, 1.049, 7.183], [-2.422, 8.391, 7.183], [-7.266, -2.098, 7.183], [-3.028, -3.146, 7.183], [-1.211, 4.195, 7.183], [-6.055, -6.293, 7.183], [0.0, 0.0, 7.183], [-7.274, 7.0, 7.028], [-10.302, 3.853, 7.028], [-6.063, 2.804, 7.028], [-4.247, 10.146, 7.028], [-9.091, -0.342, 7.028], [-4.852, -1.391, 7.028], [-3.036, 5.951, 7.028], [-7.88, -4.537, 7.028], [-1.824, 1.756, 7.028], [-5.442, -3.853, 7.028], [-8.47, -7.0, 7.028], [-7.864, 4.537, 7.028], [-2.414, -0.707, 7.028], [-10.892, 1.391, 7.028], [-6.653, 0.342, 7.028], [-4.836, 7.684, 7.028], [-9.681, -2.804, 7.028], [-3.625, 3.489, 7.028]]}}], "notes_on_the_results": {"known_limit": "For monolayer HfS₂ on WSi₂(110), the barriers depend on where in the sheet its HSE06 edges are lined up. If r²SCAN+rVV10's potential is read at the face that is away from the contact, in place of the innermost atoms, the electron barrier is about 0.17 eV lower, and the hole barrier as much higher, which is 8% of the sheet's gap. Which reading is the better is untested here, so that is an uncertainty, and not a correction. Both come from the same runs of our DFT code, and differ because the contact doesn't shift the potential evenly through the sheet.", "notes": ["some of the sheet's atoms lie about a bond's length from the contact's, so mixed states may lie in its gap"]}, "run_times": ["starting structure from the learned potential PET-MAD, 2 runs (147 to 174 atoms): 144 to 174 s each on 16 vCPUs (AMD EPYC).", "r²SCAN+rVV10 relaxation in our DFT code, 2 runs (147 to 174 atoms): 445 to 1,161 s each on 60 vCPUs (Intel Xeon).", "r²SCAN+rVV10 single point in our DFT code, 2 runs (147 to 174 atoms): 230 to 316 s each on 60 vCPUs (AMD EPYC, Intel Xeon).", "r²SCAN+rVV10 single points on the whole and its two parts in our DFT code, 2 runs (147 to 174 atoms): 270 to 272 s each on 60 vCPUs (AMD EPYC, Intel Xeon)."]}